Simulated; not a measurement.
{"formula": "K3TiCl7", "space_group": "Cm", "property": "orbital make-up of the electronic states", "method": {"name": "r²SCAN+rVV10, with Löwdin's projections of the states", "program": "our DFT code", "known_error": "In our tests on 61 crystals, our DFT code and VASP agreed within 0.05 eV on a centre and 1 point on a share nine times in ten, but another choice of orbitals often changes a share by 10 to 60% of itself, and typically moves a centre by 0.1 eV, or by 0.3 for an early metal's d and 0.7 for a metal's p."}, "notes": ["Our DFT code projects the states on free atoms' orbitals, made orthogonal by Löwdin's method, and our own script averages over energy, so counts and shares are approximate.", "A shell's centre is the mean energy of the middle 80% of its filled states, over all its element's atoms, and its marks are the means around their 10% and 90% points. Its count includes its share of the bonds, so a formally empty shell has one too.", "Energies are from the valence-band top, and states are counted down to −17 eV. A shell may have gaps between its marks, so its centre is a mean and needn't be a level. Weight in a distant band can pull a mark far out, and the centre too.", "The shares of the highest filled and the lowest empty state are means over any states that are degenerate with them. Those within 0.3 eV can differ, since a flatter band nearby can outweigh that state.", "The rest of the states lies in shells that aren't named, such as most elements' outer s, or in no orbital, as between the atoms. Most metals' empty p shells aren't projected on, so their neighbours' counts and shares take in part of that weight.", "The remaining notes are on the crystal's structure and ground state.", "The gap of a halide in r²SCAN+rVV10 is typically 25 to 35% too narrow, by our tests."], "caution": "The crystal's structure or ground state is in some doubt; see the notes after the results.", "values": {"filled_shells": {"K 3p": {"electrons_per_atom": 6.0, "centre_eV": -11.72, "lower_mark_eV": -11.9, "upper_mark_eV": -11.6}, "Ti 3d": {"electrons_per_atom": 2.4, "centre_eV": null, "lower_mark_eV": null, "upper_mark_eV": -1.9}, "Cl 3p": {"electrons_per_atom": 5.5, "centre_eV": -1.6, "lower_mark_eV": -3.1, "upper_mark_eV": -0.3}}, "shares_within_0.3_eV_of_the_valence_band_top_percent": {"Cl 3p": 97, "Ti 3d": 1, "the rest": 2}, "shares_within_0.3_eV_of_the_conduction_band_bottom_percent": {"Ti 3d": 81, "Cl 3p": 17, "the rest": 3}, "shares_of_the_highest_filled_state_percent": {"Cl 3p": 98, "Ti 3d": 1, "the rest": 1}, "shares_of_the_lowest_empty_state_percent": {"Ti 3d": 84, "Cl 3p": 12, "the rest": 4}}, "structure": {"cell": {"a": 8.726, "b": 9.302, "c": 8.095, "beta": 108.19}, "sites": [["K", "2a", 0, 0, 0], ["K", "4b", 0.0712, 0.2698, 0.5487], ["Ti", "2a", 0.4858, 0, 0.0618], ["Cl", "2a", 0.3578, 0, 0.2882], ["Cl", "2a", 0.6092, 0, 0.8432], ["Cl", "2a", 0.8869, 0, 0.6052], ["Cl", "4b", 0.1582, 0.3203, 0.2099], ["Cl", "4b", 0.3046, 0.175, 0.9063]], "relaxed_in": "r²SCAN+rVV10", "starting_structure": "a calculated one from the Alexandria database"}, "ground_state": {"method": "r²SCAN+rVV10", "program": "our DFT code", "energy_above_hull_meV_per_atom": 76, "magnetic_order": "none"}, "notes_on_the_results": {"notes": ["Part of Ti 3d lies far down, among the s bands, which pull its lower mark down to −8.1 eV, and can pull its centre too, which comes out at −2.85 eV, so neither is given as a value.", "The highest energy at which K 3p holds most of the states is −11.39 eV, and the next band begins 7.65 eV above that.", "The remaining notes are on the crystal's structure and ground state.", "The crystal's relaxation moved far from the starting structure."]}, "run_times": {"this_property": ["Our DFT code, r²SCAN+rVV10 single point with density of states (11 atoms, 4×4×4 k-mesh, 648-point k-mesh for the density of states): 54 s on 16 vCPUs (Intel Xeon)."]}}